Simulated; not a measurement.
{"formula": "Mg2ZnO3", "space_group": "Cmc2_1", "property": "Pockels effect", "method": {"name": "r²SCAN perturbation theory for χ⁽²⁾, the Raman tensors, the Born charges and the vibrations at Γ, in a clamped cell at 0 K and at low optical frequency", "program": "The DFT code, with our own scripts for combining those by Veithen, Gonze and Ghosez's formula", "known_error": "In our tests on ten bulk crystals with gaps over 1.5 eV in r²SCAN, a main entry was typically 16% from the measured one and 0.6 to 1.3 times it, but three or four times off against films of AlN and GaN, and other entries were rougher."}, "notes": ["r is in Voigt's notation, with x, y and z along a, b and c. Symmetry gives the entries that aren't listed, and all change sign in the inverted crystal.", "Each largest value is over all polarisations of the light and directions of the field. The field's sense, which isn't given, is the one that makes r positive, and its parts' signs follow that.", "A field E changes the refractive index n by −n³rE/2.", "r²SCAN can make the gap of an oxide of Zn far too narrow and the electrons' response too large, as in our tests it made ZnO's d₃₃ three times what Zu et al. (arXiv:2304.14532) measured.", "The remaining notes are on the crystal's structure and ground state.", "The gap in r²SCAN is typically 20 to 30% too narrow, by our tests."], "caution": "The crystal's structure or ground state is in some doubt; see the notes after the results.", "structure": {"cell": {"a": 9.781, "b": 5.645, "c": 5.131}, "sites": [["Mg", "8b", 0.1663, 0.168, 0], ["Zn", "4a", 0, 0.3324, 0.4979], ["O", "4a", 0, 0.3329, 0.8865], ["O", "8b", 0.1677, 0.1648, 0.3856]], "relaxed_in": "r²SCAN", "starting_structure": "a calculated one from the Alexandria database"}, "values": {"largest_r_pm_per_V": 3.18, "largest_n3r_pm_per_V": 18.5, "largest_n3r_over_the_permittivity_along_the_field_pm_per_V": 2.53, "of_the_largest_r": {"light_polarised": "along c", "field": "along c", "electrons_part_pm_per_V": 1.58, "ions_part_pm_per_V": 1.6, "clamped_permittivity_along_the_field": 7.3, "vibrations_that_give_most": [{"frequency_cm-1": 422, "part_pm_per_V": 1.05, "kinetic_energy": "72% on O and 23% on Mg"}, {"frequency_cm-1": 481, "part_pm_per_V": 0.21, "kinetic_energy": "75% on O and 22% on Mg"}]}, "r_pm_per_V": {"r33": 3.18, "r13": -1.27, "r23": -1.2, "r51": -1.01, "r42": -0.92}, "electrons_parts_pm_per_V": {"r33": 1.58, "r13": -0.48, "r23": -0.43, "r51": -0.47, "r42": -0.42}, "ions_parts_pm_per_V": {"r33": 1.6, "r13": -0.79, "r23": -0.77, "r51": -0.54, "r42": -0.5}, "refractive_indices_for_light_polarised": {"along a": 1.771, "along b": 1.774, "along c": 1.797}}, "ground_state": {"method": "r²SCAN", "program": "dft", "energy_above_hull_meV_per_atom": 72, "magnetic_order": "none"}, "notes_on_the_results": {"notes": ["The electrons' response keeps r²SCAN's own gap, which is about 3.2 eV on its k-mesh, though a mesh can miss the band edges. The cell is clamped, as above its acoustic resonances, so the part that a piezoelectric strain adds is left out.", "The product n³r is largest for about the same light and field as r.", "The ratio of n³r to the clamped permittivity along the field is largest for about the same light and field as r.", "The remaining notes are on the crystal's structure and ground state.", "Another structure of this formula, one from the Materials Project in space group P-3m1, lies 38 meV per atom below the crystal."]}, "run_times": {"this_property": ["r²SCAN DFPT Raman tensors and χ⁽²⁾ with their ground state (12 atoms, 3×3×3 k-mesh, 5×5×5 k-mesh for the density and further k-points of its own for the field's response): 77 s on 16 vCPUs (AMD EPYC).", "r²SCAN DFPT Γ-point phonons, permittivity and Born charges with their ground state (12 atoms, 72 k-points, further k-points of its own for the field's response): 24 s on 16 vCPUs (AMD EPYC).", "Together these used 27 vCPU-minutes."]}}